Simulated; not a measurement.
{"formula": "CaAlO(BO3)", "space_group": "Ccc2", "property": "Pockels effect", "method": {"name": "r²SCAN perturbation theory for χ⁽²⁾, the Raman tensors, the Born charges and the vibrations at Γ, in a clamped cell at 0 K and at low optical frequency", "program": "The DFT code, with our own scripts for combining those by Veithen, Gonze and Ghosez's formula", "known_error": "In our tests on ten bulk crystals with gaps over 1.5 eV in r²SCAN, a main entry was typically 16% from the measured one and 0.6 to 1.3 times it, but three or four times off against films of AlN and GaN, and other entries were rougher."}, "notes": ["r is in Voigt's notation, with x, y and z along a, b and c. Symmetry gives the entries that aren't listed, and all change sign in the inverted crystal.", "Each largest value is over all polarisations of the light and directions of the field. The field's sense, which isn't given, is the one that makes r positive, and its parts' signs follow that.", "A field E changes the refractive index n by −n³rE/2.", "The remaining notes are on the crystal's structure and ground state.", "The gap in r²SCAN is typically 20 to 30% too narrow, by our tests."], "values": {"largest_r_pm_per_V": 0.87, "largest_n3r_pm_per_V": 3.71, "largest_n3r_over_the_permittivity_along_the_field_pm_per_V": 0.44, "of_the_largest_r": {"light_polarised": "along c", "field": "along c", "electrons_part_pm_per_V": 0.33, "ions_part_pm_per_V": 0.54, "clamped_permittivity_along_the_field": 8.47, "vibrations_that_give_most": [{"frequency_cm-1": 105, "part_pm_per_V": 0.38, "kinetic_energy": "73% on O and 16% on Al"}, {"frequency_cm-1": 226, "part_pm_per_V": 0.15, "kinetic_energy": "73% on O, 14% on Ca and 12% on Al"}, {"frequency_cm-1": 129, "part_pm_per_V": 0.12, "kinetic_energy": "54% on O, 28% on Al and 12% on Ca"}]}, "of_the_largest_n3r_over_the_permittivity": {"light_polarised": "at θ = 11° from z and φ = 90° from x", "field": "at θ = 33° from z and φ = −90° from x", "refractive_index": 1.619, "r_pm_per_V": 0.79, "electrons_part_pm_per_V": 0.3, "ions_part_pm_per_V": 0.49, "clamped_permittivity_along_the_field": 7.56, "vibrations_that_give_most": [{"frequency_cm-1": 105, "part_pm_per_V": 0.29, "kinetic_energy": "73% on O and 16% on Al"}, {"frequency_cm-1": 226, "part_pm_per_V": 0.12, "kinetic_energy": "73% on O, 14% on Ca and 12% on Al"}]}, "r_pm_per_V": {"r33": 0.87, "r23": -0.67, "r13": -0.5, "r42": -0.49, "r51": -0.37}, "electrons_parts_pm_per_V": {"r33": 0.33, "r23": -0.16, "r13": -0.25, "r42": -0.16, "r51": -0.24}, "ions_parts_pm_per_V": {"r33": 0.54, "r23": -0.5, "r13": -0.25, "r42": -0.34, "r51": -0.13}, "refractive_indices_for_light_polarised": {"along a": 1.595, "along b": 1.576, "along c": 1.621}}, "structure": {"cell": {"a": 8.259, "b": 15.232, "c": 5.751}, "sites": [["Ca", "8d", 0.1426, 0.093, 0], ["Al", "8d", 0.0136, 0.294, 0.2713], ["B", "8d", 0.2368, 0.39, 0.5342], ["O", "8d", 0.0316, 0.2332, 0.018], ["O", "8d", 0.131, 0.0579, 0.5632], ["O", "8d", 0.1511, 0.3671, 0.7316], ["O", "8d", 0.1881, 0.3611, 0.3169]], "relaxed_in": "r²SCAN", "starting_structure": "a measured one from the Crystallography Open Database"}, "ground_state": {"method": "r²SCAN", "program": "dft", "energy_above_hull_meV_per_atom": 10, "magnetic_order": "none"}, "notes_on_the_results": {"notes": ["The electrons' response keeps r²SCAN's own gap, which is about 5.5 eV on its k-mesh, though a mesh can miss the band edges. The cell is clamped, as above its acoustic resonances, so the part that a piezoelectric strain adds is left out.", "The product n³r is largest for about the same light and field as r."]}, "run_times": {"this_property": ["r²SCAN DFPT Raman tensors and χ⁽²⁾ with their ground state (28 atoms, 12 k-points, 36-point k-mesh for the density and further k-points of its own for the field's response): 48 s on 16 vCPUs (AMD EPYC).", "r²SCAN DFPT Γ-point phonons, permittivity and Born charges with their ground state (28 atoms, 24 k-points, further k-points of its own for the field's response): 74 s on 16 vCPUs (AMD EPYC).", "Together these used 33 vCPU-minutes."]}}